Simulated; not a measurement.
{"formula": "C18H8F16I2N4", "space_group": "P-1", "property": "refractive index and optical absorption", "method": {"name": "r²SCAN+rVV10 by independent particles, moved to HSE06's gap, without excitons, local fields, phonons or spin–orbit coupling", "program": "dft", "known_error": "In our tests on three crystals of molecules or rare-gas atoms the refractive index was 6 to 9% too high, partly because their relaxed cells are denser than the measured ones."}, "notes": ["Local fields, which are strong in a molecule or a molecular ion, would lower the index most along its bonds, and can halve the birefringence. If p, d or f levels of I form a band edge, spin–orbit coupling mixes them, which can brighten a weak or forbidden transition, though not one that parity forbids, and can shrink the spread between polarisations.", "The onsets rest on HSE06's gap, which is too narrow in such crystals, and leave out excitons, which lower a real edge and so take back much of that error, or reverse it. In our two tests, that gap lay 0.3 and 0.4 eV above the measured edge of absorption.", "Coordinates of k are in the reciprocal axes of the conventional cell."], "caution": "Some of these results are doubtful; see the notes after them.", "structure": {"cell": {"a": 5.023, "b": 8.413, "c": 13.517, "alpha": 81.77, "beta": 86.5, "gamma": 87.98}, "sites": [["C", "2i", -0.003, 0.3625, 0.3266], ["C", "2i", 0.1056, 0.8051, 0.5273], ["C", "2i", 0.0942, 0.2565, 0.5213], ["C", "2i", 0.1984, 0.4335, 0.3688], ["C", "2i", 0.2479, 0.3786, 0.4686], ["C", "2i", 0.3409, 0.9124, 0.1885], ["C", "2i", 0.3878, 0.6852, 0.0741], ["C", "2i", 0.4278, 0.4471, 0.9672], ["C", "2i", 0.471, 0.2098, 0.8591], ["H", "2i", 0.0463, 0.6013, 0.7511], ["H", "2i", 0.1304, 0.2129, 0.5987], ["H", "2i", 0.2329, 0.8985, 0.4883], ["H", "2i", 0.3157, 0.5276, 0.3261], ["N", "2i", 0.1526, 0.7541, 0.6229], ["N", "2i", 0.4453, 0.4382, 0.5226], ["I", "2i", 0.4409, 0.9358, 0.7273], ["F", "2i", 0.1578, 0.8286, 0.2507], ["F", "2i", 0.1826, 0.6115, 0.1296], ["F", "2i", 0.2113, 1.0049, 0.1164], ["F", "2i", 0.2242, 0.3738, 0.023], ["F", "2i", 0.2768, 0.1295, 0.9157], ["F", "2i", 0.2918, 0.7829, 0.9963], ["F", "2i", 0.3612, 0.3081, 0.7834], ["F", "2i", 0.3314, 0.545, 0.8891]], "relaxed_in": "r²SCAN+rVV10", "starting_structure": "a measured one from the Crystallography Open Database"}, "values": {"refractive_index_at_long_wavelengths": 1.72, "electronic_permittivity": 2.95, "refractive_index_at_589_nm": 1.77, "refractive_index_at_589_nm_by_polarisation": {"at 45° from a": 1.54, "at 33° from c": 1.71, "at 46° from a": 2.02}, "birefringence_at_long_wavelengths": 0.409, "birefringence_at_589_nm": 0.483, "abbe_number": 17, "onset_of_direct_absorption_at_1_per_μm_eV": 3.31, "onset_above_band_gap_eV": 0.06, "onset_of_direct_absorption_at_10_per_μm_eV": 3.67, "direct_absorption_at_589_nm_per_μm": 0, "efficiency_of_an_ideal_solar_cell_0.5_μm_thick_by_direct_absorption_percent": 1.3}, "ground_state": {"method": "r²SCAN+rVV10", "program": "dft", "energy_above_hull_meV_per_atom": 315, "magnetic_order": "none"}, "notes_on_the_results": {"notes": ["Every transition is moved up by 1.23 eV, which makes the least direct gap 3.24 eV, as in HSE06. That is also its band gap.", "The transition across r²SCAN+rVV10's least direct gap, at the zone-boundary point k = (0, 0, 0.5), is forbidden or nearly so: its Kane energy 2|p|²/m is under 0.01 eV. The first transition at that point whose mean Kane energy is 1 eV or more lies 1.11 eV higher.", "Some polarisation reaches 1 per μm at 3.28 eV, but from 3.39 to 3.59 eV none does, and only at 3.78 eV do they all. The first polarisation lies nearly perpendicular to the bc plane and the last at 42° from a, 40° apart. In between, the strongest absorption falls back to 0.00 per μm, at 3.49 eV.", "Up to 10 eV, the mean ε₂, smoothed by 0.1 eV, has 7 peaks, of which the lowest in energy and the most prominent are 1.2 at 3.8 eV, 2.6 at 4.4 eV, 3.4 at 6.0 eV and 1.4 at 8.8 eV.", "Spin–orbit coupling, which is left out, narrows the least direct gap by 0.10 eV, and may move the onsets by as much.", "A weaker band lies below the main absorption, and the onset at 1 per μm may be either's.", "The remaining notes are on the crystal's structure and ground state.", "Its volume ends 6% smaller than in the measured structure from which it began. The calculation leaves out thermal and zero-point expansion.", "In our tests on crystals of molecules, so narrow a gap in r²SCAN+rVV10 was typically 25 to 40% narrower than HSE06's, which may itself be too narrow."]}, "run_times": {"this_property": ["HSE06 single point with band energies (48 atoms, 20 k-points, bands at 6 k-points): 76 s on 32 vCPUs (Intel Xeon).", "r²SCAN+rVV10 single point with independent-particle optics (48 atoms, 30 k-points, 251 bands, k·p interpolation between the k-points): 77 s on 16 vCPUs (Intel Xeon).", "r²SCAN+rVV10 single point with independent-particle optics (48 atoms, 30 k-points, 1 k-point for the optics, 65 empty bands): 25 s on 16 vCPUs (Intel Xeon).", "Together these used 68 vCPU-minutes."]}}